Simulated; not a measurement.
{"formula": "BaCaZnBi2", "space_group": "Cmc2_1", "property": "lattice thermal conductivity", "of": {"temperature_K": 600}, "method": {"name": "the phonons' Boltzmann equation with three-phonon, four-phonon and isotope scattering, and wave-like tunnelling between branches, on forces from r²SCAN+rVV10", "program": "The DFT code, phono3py 4.13 and FourPhonon 1.3, with our own scripts for the force constants", "known_error": "In our test of r²SCAN near 300 K on 7 crystals with such strongly damped phonons, it was typically a factor of 1.4 from the measured value, and mostly too low."}, "notes": ["The crystal is taken as perfectly ordered, and any mixing of its elements on one kind of site, as in a solid solution, would usually lower the conductivity, and greatly if their masses differ widely.", "The conductivity is a mean over directions, for the perfect lattice as it is at 0 K, whether or not that survives to this temperature.", "The force constants were fitted to the forces in 142 randomly displaced supercells, without the long-range forces of Born charges, for which the crystal's gap in r²SCAN+rVV10 is too narrow.", "The strongest bonds set the cubic forces' share, which says little of a loosely held atom.", "The carriers' medians are weighted by the heat that each mode carries, and that of the free path needn't be the product of the other two. These medians follow whichever modes still carry the heat, so more scattering can raise them.", "Branches are counted from the lowest at each wavevector.", "The phonons' mesh has 810 wavevectors, and a listed mode's share of the heat is that of all its equivalent wavevectors together. The modes nearest Γ also stand for the longer waves that the mesh misses, so their shares, and those of the lowest frequencies, depend on the mesh. The four-phonon rates are sampled at random, so the lifetime and share of a mode that is scattered mostly that way can be far off.", "Tunnelling between branches is in the conductivity, and is left out of the shares of the heat and of the medians.", "An element's sites are numbered in the order in which the structure lists them.", "Wavevectors q are in the reciprocal axes of the conventional cell. After ≡ comes the shortest equivalent one.", "The vibrations are calculated without spin–orbit coupling, which can shift them with such heavy atoms.", "The remaining notes are on the crystal's structure and ground state.", "Without spin–orbit coupling, the gap in r²SCAN+rVV10 of a compound of Pb, Bi or Po can be far wider than the real one, as it is in PbTe and Bi₂Te₃.", "With spin–orbit coupling a gap in r²SCAN+rVV10 is usually too narrow, so it needn't be nearer the real one than the gap without."], "caution": "Some of these results are doubtful; see the notes after them.", "values": {"conductivity_W_per_m_K": 0.78, "conductivity_by_axis_W_per_m_K": {"a": 1.0, "b": 0.74, "c": 0.6}, "isotopically_pure_conductivity_W_per_m_K": 0.78, "conductivity_in_100_nm_grains_W_per_m_K": 0.67, "conductivity_by_axis_within_one_100_nm_grain_W_per_m_K": {"a": 0.85, "b": 0.66, "c": 0.51}, "frequency_below_which_heat_is_carried_in_100_nm_grains_cm-1": {"50%": 39, "90%": 100}, "percent_of_heat_by_the_lowest_three_branches_in_100_nm_grains": 56, "lattice_thermal_diffusivity_mm2_per_s": 0.62, "isochoric_heat_capacity_MJ_per_m3_K": 1.26, "heat_carriers": {"median_free_path_nm": 9.3, "median_speed_km_per_s": 1.5, "median_lifetime_ps": 5.9, "percent_of_heat_capacity_that_carries_half_the_heat": 1.6}, "frequency_below_which_heat_is_carried_cm-1": {"50%": 32, "90%": 88}, "percent_of_heat_by_frequency_cm-1": {"0 to 20": 25, "20 to 40": 33, "40 to 60": 20, "60 to 80": 9, "80 to 100": 4, "100 to 120": 1, "120 to 140": 1, "140 to 160": 1, "160 to 180": 2, "over 180": 3}, "percent_of_heat_by_branch": {"1": 19, "2": 19, "3": 24, "4": 6, "5": 3, "6": 4, "7 to 30": 26}, "modes_that_carry_the_most_heat": [{"branch": 3, "at": "q = (1/15, 0, 0)", "equivalent_wavevectors": 2, "frequency_cm-1": 16, "speed_km_per_s": 3.3, "lifetime_ps": 44, "percent_of_heat": 3.7}, {"branch": 3, "at": "q = (1/15, 0, 1/9)", "equivalent_wavevectors": 4, "frequency_cm-1": 21, "speed_km_per_s": 3.0, "lifetime_ps": 20, "percent_of_heat": 2.6}, {"branch": 3, "at": "q = (1/15, 1/3, 1/9)", "equivalent_wavevectors": 8, "frequency_cm-1": 29, "speed_km_per_s": 3.1, "lifetime_ps": 7.6, "percent_of_heat": 2.1}, {"branch": 2, "at": "q = (0, 0, 1/9)", "equivalent_wavevectors": 2, "frequency_cm-1": 9, "speed_km_per_s": 1.9, "lifetime_ps": 66, "percent_of_heat": 1.9}, {"branch": 3, "at": "q = (0, 1/3, 1/9)", "equivalent_wavevectors": 4, "frequency_cm-1": 21, "speed_km_per_s": 2.6, "lifetime_ps": 17, "percent_of_heat": 1.9}, {"branch": 1, "at": "q = (1/15, 1/3, 1/9)", "equivalent_wavevectors": 8, "frequency_cm-1": 15, "speed_km_per_s": 1.7, "lifetime_ps": 19, "percent_of_heat": 1.5}, {"branch": 3, "at": "q = (1/15, 1/3, 0)", "equivalent_wavevectors": 4, "frequency_cm-1": 27, "speed_km_per_s": 3.4, "lifetime_ps": 8.2, "percent_of_heat": 1.5}, {"branch": 3, "at": "q = (0, 1/3, 0)", "equivalent_wavevectors": 2, "frequency_cm-1": 18, "speed_km_per_s": 3.0, "lifetime_ps": 16, "percent_of_heat": 1.5}], "heat_capacity_weighted_anharmonic_linewidth_percent_of_frequency": 4.4, "that_linewidth_without_four_phonon_scattering_percent": 2.9, "cubic_forces_at_classical_thermal_displacements_percent_of_harmonic": 30, "four_phonon_percent_of_heat_carrying_phonons_scattering": 16, "tunnelling_percent_of_conductivity": 15}, "structure": {"cell": {"a": 4.746, "b": 18.498, "c": 7.447}, "sites": [["Ba", "4a", 0, 0.2022, 0], ["Ca", "4a", 0, 0.014, 0.284], ["Zn", "4a", 0, 0.4122, 0.1273], ["Bi", "4a", 0, 0.1582, 0.5231], ["Bi", "4a", 0, 0.4384, 0.5095]], "relaxed_in": "r²SCAN+rVV10", "starting_structure": "a calculated one from the Open Quantum Materials Database"}, "ground_state": {"method": "r²SCAN+rVV10", "program": "dft", "energy_above_hull_meV_per_atom": 0, "magnetic_order": "none"}, "notes_on_the_results": {"notes": ["The conductivity would be 18% higher without four-phonon scattering, and 1% lower in the relaxation-time approximation.", "Our own correction for the longest sound waves, which phono3py's mesh samples poorly, gives 9% of the conductivity.", "The grains' walls are taken to scatter every phonon. The conductivity in grains includes 0.12 W/(m K) of tunnelling, which was calculated again with the walls' scattering added to the modes' widths. The values by axis within one grain include tunnelling.", "Tunnelling isn't calculated again for the mean values without four-phonon scattering and with one isotope of each element, but is held at 0.12 W/(m K).", "By the fitted force constants, the lowest optical mode at Γ is 44 cm⁻¹, moving the atoms mostly along c, with 51% of its kinetic energy on Ba, 34% on Bi (30% on Bi2) and 13% on Zn; and the lowest mode of the waves that double the cell, at the zone-boundary point q = (1, 0, 0) ≡ (0, 1, 0), is 20 cm⁻¹, moving the atoms mostly along c, with 74% of its kinetic energy on Bi (46% on Bi2 and 28% on Bi1) and 15% on Zn. Under 40 cm⁻¹ the fit can be off by tens of cm⁻¹, and can hide a weak instability. A mode can be low because its atoms are heavy, so these shares needn't show which atom is held most loosely.", "At 600 K its phonons are strongly damped. Heat then also shifts their frequencies, which is left out, and can change the value by a third or more.", "A separate calculation of its harmonic spectrum, by frozen waves, found no imaginary mode at its own wavevectors.", "The remaining notes are on the crystal's structure and ground state.", "Spin–orbit coupling takes the ground state's density of states at the Fermi level from 0.00 to 0.03 per eV per atom."]}, "run_times": {"this_property": ["Drawing of randomly displaced supercells: 1 s on 4 vCPUs (AMD EPYC).", "r²SCAN+rVV10 single point, 146 runs: from 14 s (30 atoms, 18 k-points) to 83 s (50 atoms, 40 k-points) on 16 vCPUs (AMD EPYC), summing to 71 min.", "phono3py and FourPhonon, phonon Boltzmann transport with three-phonon scattering and randomly sampled four-phonon processes, after a fit of force constants to given forces (10 atoms, 810 three-phonon q-points): 4.2 min on 16 vCPUs (AMD EPYC).", "Together these used 20 vCPU-hours."]}}